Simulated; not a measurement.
{"formula": "Rb3ThNp3Se8", "space_group": "C2/m", "property": "electric field gradients and quadrupole couplings", "method": {"name": "r²SCAN+rVV10", "program": "dft", "known_error": "In our tests on 74 crystals, none a known magnet or with a U, 83 quadrupole couplings lay typically 10% from the measured ones, but small ones can be far off, and in four salts with nearly degenerate d orbitals Fe's Mössbauer splittings were mostly 1.6 to 3 times too large."}, "notes": ["The gradients are for atoms at rest. Vzz is the tensor's principal value of largest size. A coupling is the size of eQVzz/h, for the isotope's tabulated quadrupole moment Q (Stone, IAEA, INDC(NDS)-0833, 2021). A site's number counts its element's sites in the structure's order.", "Spin–orbit coupling is left out, which can move the gradients at and beside Th and Np. In our tests it moved some heavy elements' by next to nothing, and Bi's in Bi₂Se₃ by over half.", "We haven't compared a gradient at Th with measurement, so the known error doesn't cover it.", "The gradients are those of the magnetic state, whose order, uneven filling of the orbitals or slight distortion can give a site a gradient or an asymmetry that the structure's symmetry forbids. Where it makes a site's atoms differ, the largest is given. An NQR line leaves out the hyperfine field of that order, which would split it.", "The remaining notes are on the crystal's structure and ground state.", "A partly filled 5f shell has several states in r²SCAN, and a calculation can end in one that is up to 0.1 eV per atom above the lowest, with another gap and another ranking of the magnetic orders.", "The ground state's moments on neptunium are the spins alone, without the orbital moments that spin–orbit coupling brings. The real moments on neptunium, and their order, may be quite different, or they may vanish.", "r²SCAN puts the filled 5f levels of neptunium too high and the empty ones too low, so the real gap may be much wider than r²SCAN's.", "The ground state's two gaps alone don't show whether spin–orbit coupling has inverted the bands.", "With spin–orbit coupling a gap in r²SCAN+rVV10 is usually too narrow, unless the bands are inverted, so it needn't be nearer the real one than the gap without.", "r²SCAN+rVV10 can choose the wrong magnetic order, or give one to a crystal that really has none."], "caution": "The crystal's structure or ground state is in some doubt; see the notes after the results.", "structure": {"cell": {"a": 14.778, "b": 8.546, "c": 8.229, "beta": 90.28}, "sites": [["Rb", "2a", 0, 0, 0], ["Rb", "4e", 0.25, 0.25, 0], ["Th", "2c", 0, 0, 0.5], ["Np", "2d", 0, 0.5, 0.5], ["Np", "4f", 0.25, 0.25, 0.5], ["Se", "4i", 0.1654, 0, 0.7005], ["Se", "4i", 0.3315, 0, 0.3061], ["Se", "8j", 0.0823, 0.2455, 0.3048]], "relaxed_in": "r²SCAN+rVV10", "starting_structure": "a calculated one from the Alexandria database"}, "values": {"sites": {"Rb1": {"Vzz_1e21_V_per_m2": -4.59, "asymmetry": 0.53, "Vzz_axis": "along c", "isotope": "87Rb", "quadrupole_coupling_size_MHz": 14.8, "highest_NQR_line_MHz": 7.75}, "Rb2": {"Vzz_1e21_V_per_m2": -4.34, "asymmetry": 0.5, "Vzz_axis": "at 45° to its shortest bond (to Se)", "isotope": "87Rb", "quadrupole_coupling_size_MHz": 14.0, "highest_NQR_line_MHz": 7.29}, "Th": {"Vzz_1e21_V_per_m2": 9.95, "asymmetry": 0.26, "isotope": "229Th", "quadrupole_coupling_size_MHz": 748, "highest_NQR_line_MHz": 222}, "Np1": {"Vzz_1e21_V_per_m2": null}, "Np2": {"Vzz_1e21_V_per_m2": null}, "Se1": {"Vzz_1e21_V_per_m2": 1.46, "asymmetry": 0.27}, "Se2": {"Vzz_1e21_V_per_m2": 1.9, "asymmetry": 0.35}, "Se3": {"Vzz_1e21_V_per_m2": 1.9, "asymmetry": 0.71}}}, "ground_state": {"method": "r²SCAN+rVV10", "program": "dft", "energy_above_hull_meV_per_atom": 51, "magnetic_order": "ferromagnetic", "kind_of_order_is_decided_in_this_method": false}, "notes_on_the_results": {"notes": ["In 10²¹ V/m², Vzz comes out as +11.2 (asymmetry 0.11) at Np1 and +14.7 (asymmetry 0.38) at Np2. That isn't given as a value, since the f shell may be partly filled, and this calculation can't be relied on for which of its orbitals are filled.", "The remaining notes are on the crystal's structure and ground state.", "The magnetic order is undecided, since the runs disagree on how the lowest states rank.", "The magnetic order is in doubt, since the runs that ranked the orders may have filled the orbitals differently."]}, "run_times": {"this_property": ["r²SCAN+rVV10 single point with electric field gradients (15 atoms, 84 k-points, spin-polarised): 8.5 min on 16 vCPUs (Intel Xeon)."]}}